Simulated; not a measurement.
{"formula": "HgCd2Se3", "space_group": "Cc", "property": "infrared spectrum", "method": {"name": "r²SCAN+rVV10, from the harmonic vibrations at Γ and the Born charges, with the response to a field in r²SCAN", "program": "dft", "known_error": "In our tests of r²SCAN on 200 measured infrared and Raman lines of 41 crystals, half of the frequencies were within 1.6% and nine in ten within 7%, soft ones worst, but no intensity was compared with a measurement."}, "notes": ["By symmetry, the optical modes are 16A′ + 17A″, seen in both Raman and infrared spectra.", "Only a few kinds of bond are examined in naming a mode's motion, so it may also stretch others.", "The lines are at their harmonic, transverse frequencies. Stability away from Γ wasn't calculated. Intensities are areas, averaged over directions and for a mole of the formula as it's written. A relative one has the largest as 100. Brackets give the direction of the field that is absorbed. Only the main shares of the kinetic energy are given.", "The values leave out spin–orbit coupling.", "The remaining notes are on the crystal's structure and ground state.", "With spin–orbit coupling a gap in r²SCAN+rVV10 is usually too narrow, so it needn't be nearer the real one than the gap without."], "caution": "Some of these results are doubtful; see the notes after them.", "values": {"infrared_active_lines": 33, "strongest_line_cm-1": 154, "its_intensity_km_per_mol": 307, "total_intensity_km_per_mol": 1076, "highest_polar_longitudinal_frequency_cm-1": 199, "lines": [{"frequency_cm-1": 21, "symmetry": "A″ (∥ b)", "relative_intensity": 0, "raman_active": true, "kinetic_energy": "Hg 66%, Se 20%"}, {"frequency_cm-1": 22, "symmetry": "A′ (⊥ b)", "relative_intensity": 0, "raman_active": true, "kinetic_energy": "Hg 60%, Se 22%, Cd 19%"}, {"frequency_cm-1": 29, "symmetry": "A′ (⊥ b)", "relative_intensity": 1, "raman_active": true, "kinetic_energy": "Hg 43%, Cd 35%, Se 22%"}, {"frequency_cm-1": 29, "symmetry": "A″ (∥ b)", "relative_intensity": 0, "raman_active": true, "kinetic_energy": "Hg 48%, Cd 30%, Se 22%"}, {"frequency_cm-1": 33, "symmetry": "A′ (⊥ b)", "relative_intensity": 0, "raman_active": true, "kinetic_energy": "Cd 50%, Hg 25%, Se 25%"}, {"frequency_cm-1": 39, "symmetry": "A″ (∥ b)", "relative_intensity": 0, "raman_active": true, "kinetic_energy": "Cd 57%, Se 26%, Hg 17%"}, {"frequency_cm-1": 44, "symmetry": "A″ (∥ b)", "relative_intensity": 1, "raman_active": true, "kinetic_energy": "Cd 47%, Hg 32%, Se 20%"}, {"frequency_cm-1": 46, "symmetry": "A′ (⊥ b)", "relative_intensity": 0, "raman_active": true, "kinetic_energy": "Cd 57%, Se 24%, Hg 19%"}, {"frequency_cm-1": 51, "symmetry": "A′ (⊥ b)", "relative_intensity": 0, "raman_active": true, "kinetic_energy": "Cd 64%, Se 25%"}, {"frequency_cm-1": 52, "symmetry": "A″ (∥ b)", "relative_intensity": 0, "raman_active": true, "kinetic_energy": "Cd 67%, Se 25%"}, {"frequency_cm-1": 104, "symmetry": "A″ (∥ b)", "relative_intensity": 0, "raman_active": true, "kinetic_energy": "Cd 46%, Hg 42%"}, {"frequency_cm-1": 108, "symmetry": "A′ (⊥ b)", "relative_intensity": 4, "raman_active": true, "kinetic_energy": "Cd 54%, Hg 31%"}, {"frequency_cm-1": 114, "symmetry": "A′ (⊥ b)", "relative_intensity": 2, "raman_active": true, "kinetic_energy": "Cd 66%, Hg 21%"}, {"frequency_cm-1": 114, "symmetry": "A″ (∥ b)", "relative_intensity": 0, "raman_active": true, "kinetic_energy": "Cd 67%, Hg 20%"}, {"frequency_cm-1": 119, "symmetry": "A″ (∥ b)", "relative_intensity": 1, "raman_active": true, "kinetic_energy": "Cd 73%, Se 16%"}, {"frequency_cm-1": 148, "symmetry": "A′ (⊥ b)", "relative_intensity": 87, "raman_active": true, "kinetic_energy": "Se 71%, Cd 17%", "motion": "stretches Hg–Se"}, {"frequency_cm-1": 152, "symmetry": "A″ (∥ b)", "relative_intensity": 89, "raman_active": true, "kinetic_energy": "Se 69%, Cd 23%", "motion": "stretches Hg–Se and Cd–Se"}, {"frequency_cm-1": 154, "symmetry": "A′ (⊥ b)", "relative_intensity": 100, "raman_active": true, "kinetic_energy": "Se 63%, Cd 32%", "motion": "stretches Cd–Se and Hg–Se"}, {"frequency_cm-1": 161, "symmetry": "A″ (∥ b)", "relative_intensity": 0, "raman_active": true, "kinetic_energy": "Se 77%", "motion": "stretches Hg–Se"}, {"frequency_cm-1": 162, "symmetry": "A′ (⊥ b)", "relative_intensity": 1, "raman_active": true, "kinetic_energy": "Se 84%", "motion": "stretches Hg–Se"}, {"frequency_cm-1": 169, "symmetry": "A″ (∥ b)", "relative_intensity": 4, "raman_active": true, "kinetic_energy": "Se 90%", "motion": "stretches Hg–Se and Cd–Se"}, {"frequency_cm-1": 170, "symmetry": "A′ (⊥ b)", "relative_intensity": 2, "raman_active": true, "kinetic_energy": "Se 84%, Cd 15%", "motion": "stretches Cd–Se"}, {"frequency_cm-1": 171, "symmetry": "A″ (∥ b)", "relative_intensity": 12, "raman_active": true, "kinetic_energy": "Se 81%, Cd 17%", "motion": "stretches Cd–Se"}, {"frequency_cm-1": 173, "symmetry": "A′ (⊥ b)", "relative_intensity": 3, "raman_active": true, "kinetic_energy": "Se 86%", "motion": "stretches Cd–Se"}, {"frequency_cm-1": 173, "symmetry": "A″ (∥ b)", "relative_intensity": 0, "raman_active": true, "kinetic_energy": "Se 80%, Cd 19%", "motion": "stretches Cd–Se"}, {"frequency_cm-1": 178, "symmetry": "A′ (⊥ b)", "relative_intensity": 21, "raman_active": true, "kinetic_energy": "Se 69%, Cd 30%", "motion": "stretches Cd–Se"}, {"frequency_cm-1": 181, "symmetry": "A′ (⊥ b)", "relative_intensity": 5, "raman_active": true, "kinetic_energy": "Se 71%, Cd 29%", "motion": "stretches Cd–Se"}, {"frequency_cm-1": 182, "symmetry": "A″ (∥ b)", "relative_intensity": 3, "raman_active": true, "kinetic_energy": "Se 72%, Cd 27%", "motion": "stretches Cd–Se"}, {"frequency_cm-1": 186, "symmetry": "A″ (∥ b)", "relative_intensity": 0, "raman_active": true, "kinetic_energy": "Se 86%", "motion": "stretches Cd–Se"}, {"frequency_cm-1": 191, "symmetry": "A′ (⊥ b)", "relative_intensity": 4, "raman_active": true, "kinetic_energy": "Se 77%, Cd 21%", "motion": "stretches Cd–Se"}, {"frequency_cm-1": 191, "symmetry": "A″ (∥ b)", "relative_intensity": 2, "raman_active": true, "kinetic_energy": "Se 78%, Cd 21%", "motion": "stretches Cd–Se"}, {"frequency_cm-1": 193, "symmetry": "A″ (∥ b)", "relative_intensity": 1, "raman_active": true, "kinetic_energy": "Se 77%, Cd 22%", "motion": "stretches Cd–Se"}, {"frequency_cm-1": 193, "symmetry": "A′ (⊥ b)", "relative_intensity": 0, "raman_active": true, "kinetic_energy": "Se 77%, Cd 22%", "motion": "stretches Cd–Se"}]}, "structure": {"cell": {"a": 7.488, "b": 12.97, "c": 7.495, "beta": 109.52}, "sites": [["Hg", "4a", 0, 0.0839, 0], ["Cd", "4a", 0.0005, 0.25, 0.5007], ["Cd", "4a", 0.4986, 0.083, 0.5007], ["Se", "4a", 0.3732, 0.4159, 0.1234], ["Se", "4a", 0.3744, 0.2486, 0.627], ["Se", "4a", 0.3773, 0.0836, 0.127]], "relaxed_in": "r²SCAN+rVV10", "starting_structure": "a calculated one from the Alexandria database"}, "ground_state": {"method": "r²SCAN+rVV10", "program": "dft", "energy_above_hull_meV_per_atom": 12, "magnetic_order": "none"}, "notes_on_the_results": {"notes": ["The second strongest line, at 152 cm⁻¹, is 89% as strong as the strongest, so a small error could make them change places.", "The Born charges, as means over directions and each element's atoms, are 2.80 for Hg, 2.31 for Cd and −2.48 for Se.", "The remaining notes are on the crystal's structure and ground state.", "In r²SCAN+rVV10, a gap as narrow as this crystal's is often half the real one, or less."]}, "run_times": {"this_property": ["r²SCAN+rVV10 finite-difference Γ-point phonons with their ground state (12 atoms, 5×5×5 k-mesh): 9.3 min on 16 vCPUs (AMD EPYC).", "r²SCAN DFPT permittivity and Born charges with their ground state (12 atoms, 5×5×5 k-mesh, further k-points of its own for the field's response): 3.6 min on 16 vCPUs (AMD EPYC).", "Together these used 3.4 vCPU-hours."]}}